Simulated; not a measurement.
{"formula": "Na2CeSbSe4", "space_group": "P2/m", "property": "magnetic ground state among collinear orders", "method": {"name": "r²SCAN+rVV10", "program": "dft", "known_error": "On compounds of Ce, Yb and the actinides in our tests, it told rightly whether a magnet has a net moment or is an antiferromagnet in 29 of 41, and gave moments to 30 of 43 that have no magnetic order. Its competing phases and elements may have used any of our builds. Put on one zero, their energies agreed within 0.13 meV per atom in nine of ten, but about one magnetic run in fifty ended in another state."}, "notes": ["The moments are spins alone, and a site's is that within a sphere whose radius is about 0.4 of its atom's shortest bond.", "r²SCAN leaves the 4f electron of trivalent Ce at the Fermi level, which can make an insulator a metal. A partly filled 4f shell has several states in r²SCAN, and a calculation can end in one that is up to 0.1 eV per atom above the lowest.", "Beside the open 4f shell of trivalent Ce, Eu or Yb, the gap in r²SCAN+rVV10 usually opens at the 4f levels, and was 4 to 8 times too narrow in our tests on five oxides.", "The ground state leaves out spin–orbit coupling, which may narrow its gap.", "The moment on Ce is the spin alone, without the orbital moment, which opposes the spin and is usually larger."], "caution": "Some of these results are doubtful; see the notes after them.", "structure": {"cell": {"a": 7.306, "b": 4.205, "c": 7.289, "beta": 109.42}, "sites": [["Na", "1a", 0, 0, 0], ["Na", "1e", 0.5, 0.5, 0], ["Ce", "1f", 0, 0.5, 0.5], ["Sb", "1g", 0.5, 0, 0.5], ["Se", "2m", 0.2544, 0, 0.7392], ["Se", "2n", 0.2613, 0.5, 0.263]], "relaxed_in": "r²SCAN+rVV10", "starting_structure": "a calculated one from the Alexandria database"}, "values": {"magnetic_order": "ferromagnetic", "kind_of_order_is_decided_in_this_method": false, "net_moment_μB_per_formula_unit": 1.0, "magnetisation_T": 0.055, "site_moments_μB": {"Ce": 1.01}, "list_of_orders": [{"order": "spins opposed in none of the Ce–Ce pairs at 4.21 Å, none at 7.29 Å and all at 7.31 Å", "energy_meV_per_magnetic_atom": -131}, {"order": "spins opposed in all of the Ce–Ce pairs at 4.21 Å, all at 7.29 Å and none at 7.31 Å", "energy_meV_per_magnetic_atom": -131}, {"order": "spins opposed in none of the Ce–Ce pairs at 4.21 Å, all at 7.29 Å and none at 7.31 Å", "energy_meV_per_magnetic_atom": -131}, {"order": "spins opposed in all of the Ce–Ce pairs at 4.21 Å, none at 7.29 Å and all at 7.31 Å", "energy_meV_per_magnetic_atom": -131}, {"order": "parallel spins", "energy_meV_per_magnetic_atom": 0}]}, "ground_state": {"method": "r²SCAN+rVV10", "program": "dft", "energy_above_hull_meV_per_atom": 17}, "notes_on_the_results": {"notes": ["By their coarse meshes of k-points, the list's energies can be several meV off.", "The magnetic order is undecided, since the lowest states are too close to rank with confidence. One of them has opposed spins and no net moment, and the values are for another.", "No state is clearly lower than this one, of those found from nine collinear starts. The list's distances and energies, per Ce, are from rougher runs with fewer k-points, on the structure relaxed from parallel spins. With the two compared states relaxed and with the full k-points, the best other state lies 0.1 meV per Ce lower. That is so slight that parallel spins are shown by convention. The list leaves out further states, from −1.1 up.", "The rougher runs and the final ones disagree by far more than their k-points explain, so they probably reached different fillings of the orbitals. So the differences from parallel spins in the list aren't couplings of the spins, and the order is in doubt.", "Its bands and formation energy have no values with spin–orbit coupling, since the further runs for that didn't find the crystal's gap again, even without the coupling.", "The sizes of their spin moments in μB with the coupling, and in brackets without it, are: Ce 1.00 (0.98), net 0.99 (1.00) per formula unit."]}}